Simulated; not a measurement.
{"formula": "Sr2Rh12P7", "space_group": "P-3", "property": "Bader charges", "method": {"name": "r²SCAN, with Bader's analysis of the density", "program": "our DFT code", "known_error": "In our tests on over 100 crystals, our DFT code's and VASP's mean charges of an element differed by 0.01 e in the median, and by about 0.3 e at most, in perchlorates, where our DFT code's match a calculation with all the electrons."}, "notes": ["Sites are numbered by element in the order of the structure's list, and are given only where an element's atoms differ by 0.05 e or more.", "A Bader charge is not an oxidation state: in a salt it's usually smaller, and in an alloy it also counts how the atoms share the space.", "Our own script averages the atoms' charges, and gives any maximum of the density on a bond between two like atoms of a non-metal or metalloid to those atoms.", "Electrons between the atoms, as in an electride, count as an atom's unless the density has a maximum there."], "values": {"mean_charges_e": {"Sr": 1.36, "Rh": -0.13, "P": -0.17}, "charges_of_unlike_sites_e": {"Rh1": -0.2, "Rh2": -0.06, "P1": 0.06, "P2": -0.2}, "mean_basin_volumes_Å3": {"Sr": 15.3, "Rh": 15.4, "P": 13.5}}, "structure": {"cell": {"a": 9.616, "c": 3.866}, "sites": [["Sr", "2d", "1/3", "2/3", 0.2469], ["Rh", "6g", 0.0602, 0.4415, 0.7487], ["Rh", "6g", 0.1098, 0.2575, 0.2488], ["P", "1a", 0, 0, 0], ["P", "6g", 0.1114, 0.7109, 0.7449]], "relaxed_in": "r²SCAN", "starting_structure": "a calculated one from the Alexandria database"}, "ground_state": {"method": "r²SCAN", "program": "our DFT code", "energy_above_hull_meV_per_atom": 32, "magnetic_order": "none"}, "run_times": {"this_property": ["Our DFT code, r²SCAN single point with Bader charges (21 atoms, 325 k-points): 26 s on 16 vCPUs (AMD EPYC)."]}}